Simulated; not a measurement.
{"material": "A free film of polar orthorhombic (Pca2₁) HfO2 with (110) faces, 3 layers of cations thick, at its crystal's own lattice, bare", "series": ["A free film of polar orthorhombic (Pca2₁) HfO2 with (110) faces, at its crystal's own lattice, bare. What changes is the thickness.", "A free film of HfO2 with faces that come from the fluorite cube's {110}, 3 layers of cations thick, at its crystal's own lattice, bare. What changes is the phase and its face.", "A free film of a compound in the phase polar orthorhombic (Pca2₁) with (110) faces, 3 layers of cations thick, at its crystal's own lattice, bare. What changes is the compound."], "method": "Plane-wave PAW DFT in VASP 6.6.1, with static nuclei and a 600 eV cutoff, on a neutral periodic film of Hf6O12 with 14 Å of vacuum and a dipole correction. It was cut from the crystal's r²SCAN+rVV10 structure (indexed on a cell of 5.225, 5.015 and 5.038 Å at 90.0°, 90.0° and 90.0°), with a face of 5.038 × 7.242 Å at 90.0°. Energies are on a 2×1 k-mesh that is shifted off Γ. Levels are on a 2×2 one with Γ, which can miss a band's edge, and so are HSE06's energies, as differences from r²SCAN+rVV10's. One-shot HSE06 is HSE06's energy and levels on r²SCAN+rVV10's orbitals, without self-consistency. There is no vibrational energy, substrate or electrode. The learned potential PET-MAD, with an electrostatic term of ours, relaxed 464 arrangements of a face on 1 cut between the layers of cations, with the inside held, and then 24 whole films. It also relaxed 2 starts made from the forms that like films take at another thickness or strain, in a smaller cell or in a like compound. With steps from PET-MAD, r²SCAN+rVV10 relaxed 4 structures, and this is the lowest that keeps the phase. The others ended -0.92, -1.07 and -1.35 eV from it. One that only DFT keeps may have little or no barrier against leaving its phase. No larger cell was searched, and no other phase unless this film or a like one fell into it. Every atom was free, with no symmetry. The other functionals' values are single points on that structure and on its crystal's. By our own marks, a film keeps its phase if at most a twentieth of its middle layers' bonds break, as few are new, and as vectors they lie within 0.35 Å of the crystal's on average. A bond that moves by over 1.2 Å counts as broken.", "known_errors": ["r²SCAN+rVV10's bare surface energies, as means over Wulff shapes, against 17 measured on oxides, nearly all by calorimetry on powders: 28% off on average (our mark is 25%), and 7 are too large in size; the changes between them are 79% off (mark 50%), and 37 of 49 go the right way. This missed our marks. The measurements disagree too: monoclinic ZrO2 has 3.45 J/m² by its heat of solution (Radha et al., 2009), and 1.93 by that of adsorbing water (Drazin and Castro, 2015).", "r²SCAN+rVV10's shifts of the outer atoms, against 18 from diffraction on TiO2, Al2O3, MgO and ZnO: 64% off on average (our mark is 40%), and 12 are too large in size; 16 of 18 have the right sign. This missed our marks.", "The crystals' ionisation energies in HSE06, one-shot or self-consistent, against 9 from photoemission on oxides and GaN: 7% off on average (our mark is 10%), and 3 are too large in size; the changes between them are 71% off (mark 50%), and 24 of 27 go the right way. This missed our marks.", "A search with twice the effort, from another seed, found a lower form, by over 0.02 J/m², in 0 of 40 bare films that keep their phase. The largest gain was 0.00 J/m², or 0% of their mean surface energy.", "The records give the forms so found, but a film with no such start may have missed as much.", "In PBEsol, Quantum ESPRESSO's energies for each area differ from VASP's by 1.1% on average, in 82 of our bare films.", "On average over the 348 of our bare HfO2 films that had both, one-shot HSE06 differs from self-consistent HSE06 by 0.3% in the energy for each area, +0.05 eV (+0.6%) in the ionisation energy and +0.13 eV (+2.5%) in the gap.", "Another code, our DFT code, with its own PAW files, puts the polar, antipolar and tetragonal crystals' r²SCAN+rVV10 energies over the monoclinic's within 2.1 meV per cation of VASP's, and within 3.5%."], "doubts": ["Some of these results are doubtful; see the notes after them."], "thickness_at_the_crystal's_density_nm": 0.54, "r²SCAN+rVV10_phase": "Of the 17 bonds that its middle has as cut, it has broken 0, and it has made 0 new. As vectors they lie 0.20 Å from the crystal's. The coordination there is 6.7. So it keeps its phase. It is only metastable, as another film that was found lies 1.35 eV a cell (226 meV per cation) lower in r²SCAN+rVV10, at the same lattice. Of the 17 bonds that that one's middle has as cut, it has broken 4, and it has made 2 new. As vectors they lie 0.77 Å from the crystal's. The coordination there is 5.8. So it has left its phase, as it was cut.", "energies": {"about": "The film's energy over that of its crystal, for the area of its two faces, so it's their mean.", "surface_energy_J_per_m2": {"r²SCAN+rVV10": 2.271, "r²SCAN": 2.03, "PBEsol": 1.902, "LDA": 2.126, "one-shot HSE06": 1.883, "HSE06": 1.877, "spread_as_percent_of_the_main_value": 17}, "the_compound's_usual_phase": "monoclinic (P2₁/c)", "the_film's_energy_over_that_phase's_crystal_meV_per_cation": {"r²SCAN+rVV10": 1768.3, "r²SCAN": 1602.9, "PBEsol": 1503.4, "LDA": 1662.7, "one-shot HSE06": 1501.4, "HSE06": 1496.9}, "its_own_crystal's_part_of_that_meV_per_cation": {"r²SCAN+rVV10": 44.8, "r²SCAN": 61.7, "PBEsol": 60.0, "LDA": 48.6, "one-shot HSE06": 71.9, "HSE06": 72.4}}, "r²SCAN+rVV10_stress": {"about": "The film's stress beyond its crystal's, as the mean of its two faces. It's positive where a face would shrink, and x is along the cell's first axis.", "surface_stress_N_per_m": {"xx": -1.73, "yy": 3.74, "xy": 0.58}}, "r²SCAN+rVV10_polarisation": {"cations'_mean_shift_against_the_anions_along_x_y_and_the_normal_A": {"in_the_crystal": [-0.287, 0.0, 0.0], "in_the_film's_middle": [-0.308, 0.045, -0.041]}, "about_that_shift": "The film's is the crystal's, plus the mean change in each middle cation's offset from the centre of the 8 anions that are its nearest in the unstrained crystal. ", "that_shift_in_the_middle_along_the_crystal's_as_percent_of_it": 107}, "levels_eV": {"the_top's_vacuum_over_the_bottom's": {"r²SCAN+rVV10": -0.02, "r²SCAN": -0.02, "PBEsol": -0.01, "LDA": -0.01, "HSE06": -0.02}, "about_the_edges": "Against the vacuum beside each face. The film's own edges are its last filled and first empty levels, wherever in the film they lie. The crystal's edges are those of the bulk, placed by the mean potential at the middle layers' cations, so they leave out surface states and confinement.", "the_film's_own_edges": {"r²SCAN+rVV10": {"top": {"ionisation_energy": 5.1, "electron_affinity": 1.88}, "bottom": {"ionisation_energy": 5.13, "electron_affinity": 1.9}, "gap": 3.23}, "one-shot HSE06": {"top": {"ionisation_energy": 5.88, "electron_affinity": 1.69}, "bottom": {"ionisation_energy": 5.9, "electron_affinity": 1.72}, "gap": 4.19}, "HSE06": {"top": {"ionisation_energy": 5.8, "electron_affinity": 1.72}, "bottom": {"ionisation_energy": 5.82, "electron_affinity": 1.75}, "gap": 4.08}}, "the_crystal's_edges": {"r²SCAN+rVV10": {"top": {"ionisation_energy": 5.94, "electron_affinity": 0.93}, "bottom": {"ionisation_energy": 5.96, "electron_affinity": 0.95}, "gap": 5.01}, "one-shot HSE06": {"top": {"ionisation_energy": 6.69, "electron_affinity": 0.42}, "bottom": {"ionisation_energy": 6.71, "electron_affinity": 0.44}, "gap": 6.27}, "HSE06": {"top": {"ionisation_energy": 6.61, "electron_affinity": 0.43}, "bottom": {"ionisation_energy": 6.63, "electron_affinity": 0.46}, "gap": 6.18}}}, "r²SCAN+rVV10_structure": {"about": "Coordinations are Hoppe's effective ones, with their weighted bond lengths. An anion's charge is Bader's, with its hydrogens'. A face's anions are those down to 1.2 Å under its outer layer of cations.", "space_group_within_0.05_A": "P1", "its_cut_leaves_two_like_faces": false, "the_crystal": {"coordination": 6.8, "bond_A": 2.131, "bader_charge_e": 2.66, "anions": ["4 O on 3 cations at 2.10 Å, -1.32 e", "4 O on 4 cations at 2.17 Å, -1.34 e"]}, "layers_of_cations_from_the_top": {"coordination": [4.5, 6.7, 5.2], "bond_A": [2.03, 2.133, 2.062], "bader_charge_e": [2.57, 2.65, 2.57]}, "spacings_between_them_A": [1.979, 1.402], "their_changes_from_the_crystal's_percent": [-3.4, -10.7], "each_face's_anions_and_any_foreign_ones_inside": {"top": ["2 O on 2 cations at 2.01 Å, -1.27 e", "2 O on 3 cations at 2.17 Å, -1.33 e"], "bottom": ["1 O on 2 cations at 2.02 Å, -1.26 e", "4 O on 3 cations at 2.11 Å, -1.31 e"]}, "cell_A": [[5.038, 0.0, 0.0], [0.0, 7.242, 0.0], [0.0, 0.0, 18.6]], "fractional_positions": {"O": "0.1912 0.7699 0.6249; 0.4821 0.2447 0.5743; 0.9945 0.2465 0.5738; 0.6257 0.6154 0.5625; 0.4882 0.9508 0.4978; 0.1123 0.5661 0.4930; 0.9902 0.9519 0.4899; 0.6095 0.4449 0.4402; 0.0881 0.2433 0.4095; 0.4872 0.7372 0.3838; 0.5844 0.1104 0.3833; 0.0080 0.7220 0.3751", "Hf": "0.2844 0.5122 0.5849; 0.2261 0.0200 0.5768; 0.7388 0.2014 0.4824; 0.7467 0.7162 0.4665; 0.2637 0.9704 0.4015; 0.2473 0.5027 0.3967"}}, "notes_on_the_results": {"doubts": ["Any faces with which it leaves its phase are passed over, so its faces needn't be those that it has at other thicknesses.", "No barrier towards the lower film was calculated, so this one may only rest on a shoulder on the way there."]}, "run_times": ["a crystal's r²SCAN+rVV10 relaxation in VASP, with steps from PET-MAD, 6 runs (12 atoms): 264 to 519 s each on 8 vCPUs (AMD EPYC).", "a search of the faces with the learned potential PET-MAD, 2 runs (18 atoms): 117 to 492 s each on 16 vCPUs (Intel Xeon).", "a film's r²SCAN+rVV10 relaxation in VASP, with steps from PET-MAD, 4 runs (18 atoms): 225 to 507 s each on 8 vCPUs (AMD EPYC).", "relaxations with the learned potential PET-MAD (18 atoms): 39 s on 8 vCPUs (Intel Xeon).", "a film's single points in VASP, in r²SCAN+rVV10, r²SCAN, PBEsol and the LDA, with Bader's charges by critic2 (18 atoms): 209 s on 8 vCPUs (AMD EPYC).", "a film's one-shot HSE06 single point in VASP, after one in r²SCAN+rVV10 (18 atoms): 188 s on 16 vCPUs (AMD EPYC).", "a film's HSE06 single point in VASP, after one in r²SCAN+rVV10 (18 atoms): 736 s on 16 vCPUs (AMD EPYC).", "a crystal's single points in VASP, in r²SCAN+rVV10, r²SCAN, PBEsol and the LDA, with Bader's charges by critic2, 2 runs (12 atoms): 138 to 257 s each on 8 vCPUs (AMD EPYC, Intel Xeon).", "a crystal's one-shot HSE06 single point in VASP, after one in r²SCAN+rVV10, 3 runs (12 atoms): 124 to 135 s each on 8 vCPUs (AMD EPYC, Intel Xeon).", "a crystal's HSE06 single point in VASP, after one in r²SCAN+rVV10, 3 runs (12 atoms): 583 to 1,012 s each on 32 vCPUs (AMD EPYC).", "a crystal's r²SCAN+rVV10 relaxation in VASP, with steps from PET-MAD, 3 runs (12 to 24 atoms): 415 to 482 s each on 16 vCPUs (AMD EPYC).", "a crystal's single points in VASP, in r²SCAN+rVV10, r²SCAN, PBEsol and the LDA, with Bader's charges by critic2 (12 atoms): 176 s on 16 vCPUs (AMD EPYC)."]}